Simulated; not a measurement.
{"formula": "Bi12TiO20", "space_group": "I23", "property": "large polarons", "method": {"name": "r²SCAN, by Fröhlich's model and Feynman's solution of it, from the band masses, the Born charges and the vibrations at Γ", "program": "dft", "known_error": "In our tests on six simple semiconductors and halides, the electrons' coupling lay within 20% of the value that follows from measurements in five (listed by Devreese, arXiv:cond-mat/0004497) and was half of it in CuCl (whose measured phonon we took from memory), and holes, edges of d or f bands and compounds of Pb, Bi or Po weren't tested."}, "notes": ["Spin–orbit coupling is left out. Where the edge is made of the p, d or f levels of Bi, it can change a mass severalfold, and the other values change with the mass.", "Masses are in electron masses, at the polar phonons' energy from each band edge, and α is the Fröhlich coupling. The model leaves out short-range forces, which can trap a carrier whatever its α.", "The remaining notes are on the crystal's structure and ground state.", "With spin–orbit coupling a gap in r²SCAN is usually too narrow, so it needn't be nearer the real one than the gap without."], "caution": "The crystal's structure or ground state is in some doubt; see the notes after the results.", "structure": {"cell": {"a": 10.217}, "sites": [["Bi", "24f", 0.0159, 0.1769, 0.3189], ["Ti", "2a", 0, 0, 0], ["O", "8c", 0.1932, 0.1932, 0.1932], ["O", "8c", 0.3967, 0.3967, 0.3967], ["O", "24f", 0.0125, 0.3667, 0.7478]], "relaxed_in": "r²SCAN", "starting_structure": "a calculated one from the Materials Project"}, "values": {"electron_frohlich_coupling": 2.43, "electron_polaron_binding_meV": 114, "electron_polaron_mass_m_e": 1.3, "hole_frohlich_coupling": 2.94, "hole_polaron_binding_meV": 139, "hole_polaron_mass_m_e": 2.3, "mean_longitudinal_polar_phonon_meV": 45}, "ground_state": {"method": "r²SCAN", "program": "dft", "energy_above_hull_meV_per_atom": 0, "magnetic_order": "none"}, "notes_on_the_results": {"notes": ["ε∞ is 5.71 and ε₀ is 41.6, and 1/ε∞ − 1/ε₀, as a mean over directions, is 0.151. The longitudinal polar modes that screen most lie between 20 and 85 meV. One mean stands for them only roughly.", "Electrons, at H: the conductivity mass is 0.75, and α uses ⟨√m⟩² = 0.78, over 2 bands. Summed over the polar modes, α is 2.43, and with a mean phonon of 45 meV the length √(ħ/2mω) is 10.4 Å. The polaron is bound by 114 meV, and its mass is 1.3. The bands' mixing, which is left out, would make the polaron heavier. By direction and band, the masses run from about 0.32 to 2.7 or more, so one mass stands for them only roughly.", "Holes, at Γ: the conductivity mass is 1.2, and α uses ⟨√m⟩² = 1.1, over 3 bands. Summed over the polar modes, α is 2.94, and with a mean phonon of 45 meV the length √(ħ/2mω) is 8.6 Å. The polaron is bound by 139 meV, and its mass is 2.3. The bands' mixing, which is left out, would make the polaron heavier. By direction and band, the masses run from about 0.60 to 2.8 or more, so one mass stands for them only roughly.", "The remaining notes are on the crystal's structure and ground state.", "The ground state's band edges weren't searched for again with spin–orbit coupling, so its gap with that may be too wide.", "Without spin–orbit coupling, a wide gap in r²SCAN of an oxide of Bi is typically within about 10% of the measured edge of absorption."]}, "run_times": {"this_property": ["r²SCAN DFPT Γ-point phonons, permittivity and Born charges with their ground state (33 atoms, 3×3×3 k-mesh, 4×4×4 k-mesh for the field's response in a reduced basis): 10 min on 16 vCPUs (AMD EPYC).", "r²SCAN single point with band energies, 2 runs (33 atoms, 3×3×3 k-mesh, bands at 56 k-points): 39 to 41 s each on 16 vCPUs (AMD EPYC).", "Together these used 3.1 vCPU-hours."]}}